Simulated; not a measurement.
{"formula": "UAm2N4", "space_group": "Pbam", "property": "relaxed structure and formation energy", "method": {"name": "r²SCAN", "program": "dft", "known_error": "On compounds of Pa to Cm in our tests, with or without rVV10, it missed over 50 measured formation enthalpies by 0.07 to 0.08 eV per atom and 147 volumes by 2.2% on average."}, "notes": ["DFT took every step of the relaxation. No distortion of lower symmetry was looked for, except any that an order of spins or orbitals brings, so the crystal may be unstable against one.", "The values with spin–orbit coupling rest on a further run, with no atom moved and the spins started along c. All the others leave it out. With Pa to Cm we haven't tested the coupling's effect on the formation energy against measurement, and it can differ much between functionals and between programs.", "The hull is built from a list of measured and predicted phases of these elements, in the same method. Most of those were relaxed by a learned potential and then loosely by DFT, which in a few left the potential's cell as it was.", "In our tests the cohesive energies of Th to Cm missed by up to 1 eV per atom.", "The density takes Am's mass number as 243.", "The states at the Fermi level are averaged over about 0.1 eV.", "A label such as N1 counts that element's sites, in the structure's order.", "Our list of phases has no other structure of this formula, so none was compared.", "Nearly all the compounds of Am from which the hull is built are copies of like elements' compounds, so a missing competing phase is likelier than usual.", "The moments on americium are the spins alone, without the orbital moment. In trivalent americium, the usual kind, the orbital moment cancels the spin, so americium may really have no moment.", "r²SCAN can give a metal moments that are too large, or that the real one lacks, and can choose the wrong order."], "structure": {"cell": {"a": 5.862, "b": 9.988, "c": 3.549}, "sites": [["U", "2a", 0, 0, 0], ["Am", "4h", 0.0575, 0.3242, 0.5], ["N", "4g", 0.1484, 0.8091, 0], ["N", "4h", 0.2288, 0.0397, 0.5]], "relaxed_in": "r²SCAN", "before_relaxation": {"source": "a guess, made by putting other elements into another crystal's structure, with its cell estimated from like compounds, by learned potentials and a fit to DFT's volumes", "space_group": "Pbam", "cell": {"a": 5.841, "b": 10.07, "c": 3.551}, "sites": [["U", "2a", 0, 0, 0], ["Am", "4h", 0.0529, 0.3252, 0.5], ["N", "4g", 0.1508, 0.8063, 0], ["N", "4h", 0.2375, 0.0384, 0.5]]}}, "values": {"formation_energy_eV_per_atom": -1.435, "energy_above_hull_meV_per_atom": 0, "cohesive_energy_eV_per_atom": 5.61, "band_gap_eV": 0.0, "states_at_fermi_level_per_eV_per_atom": 0.96, "unenhanced_sommerfeld_coefficient_mJ_per_K2_per_mol_of_atoms": 2.25, "density_g_per_cm3": 12.47, "volume_Å3_per_atom": 14.84, "magnetic_order": "ferromagnetic", "kind_of_order_is_decided_in_this_method": true, "net_moment_μB_per_formula_unit": 12.0, "formation_energy_with_spin_orbit_eV_per_atom": -1.539, "band_gap_with_spin_orbit_eV": 0.0, "states_at_fermi_level_with_spin_orbit_per_eV_per_atom": 0.95, "dimensions_of_bonding": 3, "is_polar": false, "nearest_neighbours_Å": {"U–N": 2.1, "Am–N": 2.36}, "neighbours": {"U": "6 N (2 at 2.10 and 4 at 2.26 Å), 2 U at 3.55 Å and 8 Am (4 at 3.60 and 4 at 3.71 Å) [UN₆ octahedron, angles 76 to 104°]", "Am": "7 N (6 at 2.36 to 2.53 and 1 at 3.01 Å), 5 Am (2 at 3.28, 2 at 3.55 and 1 at 3.58 Å) and 4 U (2 at 3.60 and 2 at 3.71 Å)", "N1": "1 U at 2.10 Å and 4 Am (2 at 2.48 and 2 at 2.53 Å)", "N2": "2 U at 2.26 Å and 3 Am (1 at 2.36, 1 at 2.49 and 1 at 3.01 Å)"}, "lowest_mixture_of_other_formulas": [{"formula": "AmN", "space_group": "Fm-3m", "share_of_atoms": 0.571, "formation_energy_eV_per_atom": -1.298, "structure_is_by_analogy": true}, {"formula": "UN2", "space_group": "Fm-3m", "share_of_atoms": 0.429, "formation_energy_eV_per_atom": -1.558, "structure_is_from": "the Materials Project"}], "energy_above_that_mixture_meV_per_atom": -25}, "notes_on_the_results": {"notes": ["Through its 6 N, U shares edges with 2 U and 8 Am, and corners with 4 Am. Through its 7 N, Am shares faces with 2 Am, edges with 4 U and 3 Am, and corners with 2 U and 6 Am.", "The formation energy is relative to α-U, distorted double hcp Am (antiferromagnetic in r²SCAN, unlike the real metal) and N₂ molecules.", "The relaxed crystal is itself among the listed phases, one built by analogy with a form of UPu₂N₄.", "A partly filled 5f shell has several states in r²SCAN, and a calculation can end in one that is up to 0.1 eV per atom above the lowest, with another gap and another ranking of the magnetic orders. In our tests, r²SCAN's volumes for metals with moments on americium ran from 4 to 15% too large. In our tests against measurement, r²SCAN bound trivalent americium too weakly, by about 0.8 eV for each Am atom, and tetravalent by 0.4. So it can make americium divalent where it really isn't. In our tests against measurement, r²SCAN bound U₂N₃ too strongly, by 0.12 to 0.15 eV per atom, though it had UN's formation energy right.", "Uranium and americium have no stable isotopes, so this crystal is radioactive.", "DFT can miss strong correlation in the 5f bands of uranium and americium, so the real states at the Fermi level may be quite different."]}, "run_times": {"relaxation_and_ground_state": ["r²SCAN single point, 7 runs (14 atoms, spin-polarised): from 98 s (48 k-points) to 6.5 min (150 k-points, light settings) on 4 vCPUs (Intel Xeon), summing to 23 min.", "r²SCAN single point, 14 runs (spin-polarised): from 31 s (14 atoms, 150 k-points, light settings) to 11 min (56 atoms, 112 k-points) on 16 vCPUs, summing to 35 min.", "r²SCAN relaxation, 4 runs (spin-polarised): from 4.5 min (14 atoms, 180 k-points, 9 steps) to 38 min (56 atoms, 48 k-points, 10 steps) on 16 vCPUs (Intel Xeon), summing to 59 min.", "r²SCAN single point with band energies, 3 runs (14 atoms, 448 k-points, spin-polarised): from 2.1 min (bands at 16 k-points) to 2.9 min (bands at 7 k-points) on 16 vCPUs (Intel Xeon), summing to 7.3 min.", "r²SCAN single point with density of states (14 atoms, 120 k-points, 960-point k-mesh for the density of states, spin-polarised): 86 s on 16 vCPUs (Intel Xeon).", "r²SCAN+SOC single point with density of states (14 atoms, 120 k-points, 960-point k-mesh for the density of states): 8.9 min on 16 vCPUs (Intel Xeon).", "Together these used 31 vCPU-hours."]}}